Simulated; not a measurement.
{"formula": "CsNa2CuO2", "space_group": "I4/mmm", "property": "band gap under pressure", "method": {"name": "r²SCAN, from cells of slightly less and more volume with the shape and atoms relaxed, at 0 K", "program": "dft", "known_error": "In our tests of r²SCAN on nine mostly stiff crystals without moments, the gap's dE/d ln V was on average 1.0 eV from the measured one and its dE/dP 7 meV per GPa, though a soft crystal's error per GPa can be many times that."}, "notes": ["The remaining notes are on the crystal's structure and ground state.", "r²SCAN binds monovalent Cu in oxides too weakly against divalent Cu and the metal, by about 0.1 eV for each Cu atom in our test against measurement. So it makes Cu₂O unstable against CuO and Cu, though the real one is stable.", "r²SCAN puts Cu's and Ag's filled d levels too high, so such a compound's gap is typically 0.8 to 1.5 eV too narrow, and can close."], "caution": "Some of these results are doubtful; see the notes after them.", "values": {"gap_slope_with_pressure_meV_per_GPa": null, "gap_slope_with_log_volume_eV": null, "least_direct_gap_slope_with_log_volume_eV": -0.2, "hydrostatic_bulk_modulus_GPa": 41.6}, "structure": {"cell": {"a": 4.608, "c": 9.976}, "sites": [["Cs", "2a", 0, 0, 0], ["Na", "4d", 0, 0.5, 0.25], ["Cu", "2b", 0, 0, 0.5], ["O", "4e", 0, 0, 0.3199]], "relaxed_in": "r²SCAN", "starting_structure": "a calculated one, made by putting other elements into a structure from the Materials Project or the Crystallography Open Database and relaxing it with the learned potential PET-OMat"}, "ground_state": {"method": "r²SCAN", "program": "dft", "energy_above_hull_meV_per_atom": 1, "band_gap_eV": 2.35, "magnetic_order": "none"}, "notes_on_the_results": {"notes": ["With 2% less and more volume (steps of 0.02 in ln V), and the shape and atoms relaxed, the pressure changes by +0.87 and −0.80 GPa, which is a bulk modulus of 41.6 GPa. Each 1% of volume changes a by 0.31% and c by 0.37%.", "The r²SCAN gap changes by +57 meV when squeezed and by −79 meV when stretched. Those make no single slope, as the bottom of the conduction bands moves to another k-point when squeezed. The squeezed side alone gives a dE/d ln V of −2.83 eV and the stretched side −3.95, and neither counts as a result.", "The least direct gap changes by +4 meV when squeezed and by −4 meV when stretched, so its dE/d ln V is −0.20 eV and its dE/dP is 4.9 meV per GPa.", "A slope of under 1 eV in the volume is within the method's error, so even its sign is unsure."]}, "run_times": {"this_property": ["r²SCAN relaxation in a fixed cell, 5 runs (6 atoms, 400 k-points): from 9 s (1 step) to 15 s (3 steps) on 4 vCPUs (Intel Xeon), summing to 64 s.", "r²SCAN single point with band energies, 3 runs (6 atoms): from 9 s (75 k-points, bands at 39 k-points) to 10 s (5×5×5 k-mesh, bands at 40 k-points) on 4 vCPUs (Intel Xeon), summing to 28 s.", "Together these used 6.1 vCPU-minutes."]}}